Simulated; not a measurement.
{"material": "amorphous Y₅₅Hf₂₀Zr₂₀Si₅ oxide", "nominal_atomic_percent": {"Hf": 7.34, "O": 63.3, "Si": 1.83, "Y": 20.18, "Zr": 7.34}, "how_its_cells_were_made": "The learned potential PET-MAD-S 1.6 cooled 6 melts of about 99 atoms (starting temperature 3700 to 4100 K) at 82 to 270 K/ps, with its pressure corrected to DFT's, to 45% of their starting temperature, and then to 300 K in a few ps. VASP, in r²SCAN+rVV10 without spin, then relaxed each glass's atoms and volume at 0 K. Springs kept the hot anions from pairing. So fast a quench leaves more disorder than a real glass has, and the composition may really crystallise or unmix.", "cell": "Number 1 of 6. One cell's values scatter about the glass's.", "atoms_in_the_cell": {"Hf": 7, "O": 62, "Si": 2, "Y": 20, "Zr": 7}, "structure": {"method": "A learned potential's quench, last relaxed in r²SCAN+rVV10 by our DFT code.", "cubic_cell_side_angstrom": 10.954, "positions_angstrom": {"Hf": [[10.81, 5.91, 2.63], [9.79, 9.41, 8.21], [7.49, 4.36, 7.97], [5.93, 10.6, 4.48], [4.85, 8.73, 10.49], [0.51, 7.68, 5.49], [1.84, 3.71, 8.5]], "O": [[9.04, 5.85, 3.65], [0.12, 1.45, 3.72], [8.26, 8.21, 7.93], [3.49, 4.35, 7.34], [6.54, 4.78, 2.76], [8.37, 9.43, 10.33], [9.84, 8.54, 4.86], [4.05, 10.42, 3.72], [0.04, 4.72, 8.24], [1.29, 9.71, 1.99], [4.86, 9.15, 5.89], [6.52, 0.41, 10.74], [4.11, 0.75, 9.43], [0.24, 8.14, 7.46], [1.23, 3.3, 6.39], [9.86, 8.06, 2.23], [8.72, 0.61, 4.29], [10.05, 7.49, 9.92], [4.17, 7.93, 8.66], [3.88, 2.19, 1.47], [10.73, 10.57, 9.63], [6.35, 7.95, 0.55], [1.39, 7.16, 3.51], [0.29, 5.63, 5.26], [9.27, 3.02, 5.12], [8.95, 2.87, 7.66], [2.48, 7.1, 6.19], [6.39, 6.1, 8.2], [3.4, 1.12, 6.39], [0.72, 4.06, 2.57], [5.97, 3.21, 8.83], [2.07, 5.89, 9.12], [8.61, 5.4, 6.51], [6.32, 2.63, 1.03], [1.1, 6.11, 0.86], [6.05, 0.78, 6.33], [4.18, 7.55, 2.74], [3.99, 6.95, 0.1], [9.65, 5.34, 1.0], [4.02, 4.81, 1.89], [6.72, 3.73, 6.08], [7.37, 9.45, 5.42], [1.37, 9.6, 5.04], [8.17, 0.26, 8.54], [6.9, 9.89, 2.84], [1.26, 1.73, 8.53], [9.0, 2.28, 10.93], [6.67, 6.74, 4.83], [3.47, 3.58, 9.98], [6.05, 1.54, 3.57], [0.64, 3.63, 10.42], [1.64, 8.64, 10.22], [6.11, 9.53, 8.96], [8.84, 2.65, 2.62], [2.32, 9.98, 7.87], [3.66, 9.88, 0.57], [1.57, 1.35, 0.68], [8.63, 5.03, 9.57], [10.16, 0.03, 6.95], [9.71, 0.07, 1.64], [6.2, 5.39, 10.9], [4.07, 3.65, 4.5]], "Si": [[9.53, 1.97, 3.93], [7.3, 10.44, 9.67]], "Y": [[4.48, 5.53, 9.26], [2.46, 4.92, 5.37], [2.34, 7.82, 1.4], [8.08, 8.15, 3.67], [10.38, 9.21, 0.47], [10.02, 1.71, 9.16], [10.69, 2.2, 1.38], [2.92, 0.27, 2.1], [1.37, 0.61, 6.46], [7.9, 4.09, 0.68], [2.31, 3.87, 0.97], [7.81, 7.14, 9.85], [3.31, 8.52, 4.52], [2.0, 10.94, 9.9], [4.44, 10.54, 7.53], [8.19, 1.07, 6.42], [6.51, 7.91, 6.72], [10.66, 10.11, 3.51], [7.59, 0.77, 1.8], [4.81, 2.73, 6.38]], "Zr": [[5.14, 3.17, 2.77], [10.32, 4.26, 6.43], [10.75, 5.59, 10.2], [5.34, 6.3, 1.63], [7.56, 5.01, 4.66], [5.05, 2.19, 10.39], [2.11, 7.84, 8.43]]}}, "density": {"method": "The volume that VASP's r²SCAN+rVV10 gave after the learned potential's quench.", "known_error": "It was 4% from the measured density (root mean square) in 45 oxide glasses and dense films.", "g_per_cm3": 5.96}, "thermal_conductivity": {"method": "Calculated by the harmonic theory of Allen and Feldman, in r²SCAN+rVV10 without spin, by our plane-wave PAW DFT code. That relaxed the cell's atoms again at its volume, to 0.003 eV/Å, and found its force constants by perturbation theory, at 500 eV and Γ. They were interpolated to 4×4×4 wavevectors, with the long-ranged forces of the Born charges. A mode's diffusivity sums its couplings to the others by the heat flux, and we gave that sum's delta function a Gaussian's standard deviation of 1.1 meV, which is four spacings of the lower half of the modes. The modes have Bose–Einstein statistics, and the structure is frozen at every temperature. Anharmonicity, the long free paths of sound waves, any electrons' heat and a film's interfaces are left out.", "known_error": "It usually reads low, and it failed its check on films. For about 55 bulk oxide glasses at room temperature, it gave a median 0.8 of the measured value, and 0.65 to 1.1 for eight in ten. About a quarter of those were measured as diffusivities, which we multiplied by our own heat capacities. For 19 oxide and nitride films the median was 0.8 too, but that range was 0.5 to 1.6, and it predicted the changes between one laboratory's films no better than assuming none. In–Zn and In–Ga–Zn oxides read 0.45 to 0.75, and no oxide of Hf or Zr could be checked. Other temperatures are nearly unchecked, and the cold values can be much lower still, as Si₃N₄'s was at 100 K.", "at_300_k_w_per_m_k": 0.875, "along_x_y_and_z_at_300_k_w_per_m_k": [0.923, 0.83, 0.873], "by_temperature_w_per_m_k": {"100 K": 0.456, "150 K": 0.627, "200 K": 0.744, "250 K": 0.822, "300 K": 0.875, "400 K": 0.938, "500 K": 0.972, "600 K": 0.992}}, "dielectric_response": {"method": "Perturbation theory in r²SCAN+rVV10 by our DFT code, on a shifted 2×2×2 mesh, with the ions' part from the harmonic modes at Γ. One soft mode can dominate that part in a cell.", "known_error": "These weren't themselves checked against measurements. In 356 oxide cells both constants were a median 2% above those of a method in VASP, whose static constant erred by about 25% against measured oxides. That one was 1.6 to 1.8 times too high for five of nine films with much La or Zr, and only 0.4 to 0.6 of the four highest measured constants, those of Nb₂O₅, SrTa₂O₆, LaLuO₃ and a bismuth borate.", "electronic_dielectric_constant": 4.08, "static_dielectric_constant": 32.0, "mean_born_charges_e": {"Hf": 4.8, "O": -2.44, "Si": 3.23, "Y": 3.81, "Zr": 5.04}}, "notes_on_the_results": {"remarks": ["1 of the 6 melts showed Bragg peaks at first, and ended amorphous only when cooled again, faster."]}, "run_times": ["r²SCAN+rVV10 relaxation, perturbation theory with a field and Allen–Feldman sums in our DFT code (98 atoms): 641 s on 16 vCPUs (AMD EPYC)."]}